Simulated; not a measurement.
{"formula": "Nb13Au3", "space_group": "Pmmm", "property": "Mössbauer parameters", "of": {"nucleus": "197Au"}, "method": {"name": "r²SCAN", "program": "dft", "known_error": "Those of linear gold(I) were 11 to 38% too small, and those of square-planar gold(III) up to 1.9 mm/s off, most of all where the measured one is near zero."}, "notes": ["Spin–orbit coupling is left out, which can move the gradients at and beside Au. In our tests it moved some heavy elements' by next to nothing, and Bi's in Bi₂Se₃ by over half.", "The line was fitted to shifts from −1.47 to +2.45 mm/s, so one outside that range may be further off."], "caution": "Some of these results are doubtful; see the notes after them.", "values": {"sites": {"Au1": {"isomer_shift_mm_per_s": null, "quadrupole_splitting_mm_per_s": -0.24, "Vzz_1e21_V_per_m2": -2.23, "asymmetry": 0.33, "Vzz_axis": "along c"}, "Au2": {"isomer_shift_mm_per_s": null, "quadrupole_splitting_mm_per_s": -0.11, "Vzz_1e21_V_per_m2": -0.97, "asymmetry": 0.6, "Vzz_axis": "along c"}}}, "structure": {"cell": {"a": 5.236, "b": 5.236, "c": 10.455}, "sites": [["Nb", "1a", 0, 0, 0], ["Nb", "2k", 0.2454, 0.5, 0], ["Nb", "2l", 0.2502, 0.5, 0.5], ["Nb", "2s", 0.5, 0, 0.127], ["Nb", "2s", 0.5, 0, 0.378], ["Nb", "4u", 0, 0.2475, 0.2495], ["Au", "1c", 0, 0, 0.5], ["Au", "2t", 0.5, 0.5, 0.2504]], "relaxed_in": "r²SCAN", "starting_structure": "a guess, made by putting other elements into another crystal's structure, and relaxing or resizing it with learned potentials"}, "ground_state": {"method": "r²SCAN", "program": "dft", "energy_above_hull_meV_per_atom": 0, "magnetic_order": "none"}, "notes_on_the_results": {"notes": ["The parameters are for atoms at rest. Velocities are for the γ ray of 77.3 keV. The splitting has the sign of eQVzz, for the ground level's tabulated quadrupole moment Q of +547 mb (Stone, IAEA, INDC(NDS)-0833, 2021). A site's number counts its element's sites in the structure's order.", "At Au1 the isomer shift comes out as +5.17 mm/s.", "At Au2 the isomer shift comes out as +5.03 mm/s.", "At Au2, a coarser mesh of k-points changes the quadrupole splitting by 0.01 mm/s.", "By Löwdin's projections in the DFT code, Au1's d orbitals hold 9.40 electrons, and dxy + dx²−y² − (dxz + dyz)/2 − dz² is −0.01, with z along the axis of Vzz; Au2's d orbitals hold 9.40 electrons, and dxy + dx²−y² − (dxz + dyz)/2 − dz² is 0.00, with z along the axis of Vzz. These counts move charge from anions to cations, so they compare only between sites with like neighbours, and to about 0.03 electron. A positive imbalance makes Vzz more positive, but uneven p orbitals, which aren't counted, often outweigh it.", "The isomer shift is against a source in Pt, from the density at the nucleus by a straight line that is fitted to the measured shifts of 12 sites. It misses those by nearly a fifth of their range, so the shift isn't given as a value."]}, "run_times": {"this_property": ["r²SCAN single point with electric field gradients (16 atoms, 648 k-points): 3.5 min on 4 vCPUs (Intel Xeon).", "r²SCAN single point with electric field gradients on a coarser k-mesh as a check (16 atoms, 294 k-points): 99 s on 4 vCPUs (Intel Xeon).", "r²SCAN single point (16 atoms, 294 k-points): 28 s on 16 vCPUs (Intel Xeon).", "Together these used 28 vCPU-minutes."]}}